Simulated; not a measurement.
{"formula": "Rb2CeAs2O6", "space_group": "P-3m1", "property": "spin–orbit splittings at the band edges", "method": {"name": "r²SCAN with spin–orbit coupling", "program": "dft", "known_error": "In our tests on 11 semiconductors with no atom heavier than tellurium, r²SCAN's split-off energies were typically 5% under the measured ones (in Carrier and Wei, arXiv:cond-mat/0403409), while its gaps are usually too narrow, and its spin splittings have had only one test against measurement (Sakano et al., arXiv:1205.3005)."}, "notes": ["The bands, and so the gap, were made self-consistent with spin–orbit coupling, with no atom moved.", "The crystal has an inversion, which with time reversal keeps every level twofold, so no band's spins are split.", "Coordinates of k are in the reciprocal axes of the conventional cell.", "The remaining notes are on the crystal's structure and ground state.", "The gap in r²SCAN is typically 20 to 30% too narrow, by our tests."], "caution": "Some of these results are doubtful; see the notes after them.", "values": {"r²SCAN_gap_without_the_coupling_eV": 1.59, "r²SCAN_gap_with_the_coupling_eV": 1.51, "valence_top_at": "L", "conduction_bottom_at": "near k = (0.2, 0.4, 0.5)", "valence_spin_splitting_meV": 0, "valence_spin_splitting_coefficient_α_eV_Å": 0, "conduction_spin_splitting_meV": 0, "conduction_spin_splitting_coefficient_α_eV_Å": 0}, "structure": {"cell": {"a": 6.008, "c": 7.329}, "sites": [["Rb", "2d", "1/3", "2/3", 0.2029], ["Ce", "1a", 0, 0, 0], ["As", "2d", "1/3", "2/3", 0.7239], ["O", "6i", 0.1827, 0.8173, 0.835]], "relaxed_in": "r²SCAN", "starting_structure": "a calculated one from the Alexandria database"}, "ground_state": {"method": "r²SCAN", "program": "dft", "energy_above_hull_meV_per_atom": 28, "magnetic_order": "none"}, "notes_on_the_results": {"notes": ["Without the coupling, the conduction edge at A has three levels within 191 meV. With it, the second pair of levels there lies 247 meV higher than the first, and the third 332 meV higher. The closest fit to one threefold level has a split-off energy of 230 meV. That doesn't count as a value, since they may be unrelated f levels of Ce.", "Without the coupling, the valence edge isn't a threefold level that lies clear of the other bands, so it gets no split-off energy.", "The remaining notes are on the crystal's structure and ground state.", "The crystal's relaxation began in space group C2/m with 11 atoms in the primitive cell, and ended within 0.03 Å of the higher symmetry of space group P-3m1."]}, "run_times": {"this_property": ["r²SCAN+SOC single point with band energies (11 atoms, 48 k-points, with a search for the band edges over many further k-points): 19 s on 16 vCPUs (Intel Xeon)."]}}